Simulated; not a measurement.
{"material": "amorphous Hf₈₄Si₁₆ oxynitride with 33% N", "family": "amorphous high-κ oxides", "design": {"base": "Hf", "second": "Si", "second_percent": 16, "third": null, "third_percent": 0, "fourth": null, "fourth_percent": 0, "nitrogen": 33}, "nominal_atomic_percent": {"Hf": 30.92, "N": 20.85, "O": 42.34, "Si": 5.89}, "method": "One cell of this glass, which learned potentials quenched from the melt and DFT then relaxed. One cell's values scatter about the glass's. Springs kept the hot anions from pairing. So fast a quench leaves more disorder than a real glass has, and the composition may really crystallise or unmix. VASP then calculated the cells in r²SCAN+rVV10 at one k-point, without spin. A cell counts as relaxed if no force is over 0.15 eV/Å. A learned potential proposes how the ions follow a strain or a field, and directions in which it slides are pinned. That can leave one cell's modulus a fifth too high. The moduli are Voigt's averages, an upper bound. Neighbours are counted within 1.32 times the cation's usual distance to its three nearest anions, and their means are over the cations. The mean bond length averages each kind of bond's median. The formation energy is from the elements' crystals and molecules, whose runs had their own cutoff and k-meshes, with no correction. The electrons' responses are plain r²SCAN's. The spectrum is of independent electrons on a finer mesh, with the empty bands raised by HSE06's shift. Tauc's line is fitted where α is 30,000 to 200,000 per cm, and no gap is given where it ends well below the cells' lowest transitions. The index is at 633 nm, from ε∞ in a finite field, with that spectrum's dispersion.", "check_against_measurements": {"summary": "Against measurements on dense films and bulk glasses of oxides and oxynitrides, this method's mean error, and its root-mean-square error in a change, were: density 1% low and 5% (45 cases); Young's modulus 18% low and 21% (29 cases); index 1% high and 3% (34 cases); dielectric constant κ 3% low and 37% (76 cases); Tauc gap 13% low and 23% (31 cases, and 1 with no value). Over amorphous materials of all sorts, they were 1% high and 2% for 50 bond lengths, and 1% high and 13% for 53 coordination numbers. No formation energy or thermal conductivity was compared.", "properties": {"density": {"bar": "met", "least_change_taken_as_resolved": "12%"}, "Young's modulus": {"bar": "missed, with an error in a change of 21% (23% among films), against a bar of 11% and 64% for predicting no change", "least_change_taken_as_resolved": "26%"}, "refractive index": {"bar": "missed, with an error in a change of 4.1% among films, against a bar of 3.5% and 19% for predicting no change", "least_change_taken_as_resolved": "7%"}, "dielectric constant κ": {"bar": "missed, with an error in a change of 37% (45% among films), against a bar of 15% and 90% for predicting no change", "least_change_taken_as_resolved": "57%"}, "Tauc gap": {"bar": "missed, with an error in a change of 23%, against a bar of 9% and 39% for predicting no change", "least_change_taken_as_resolved": "26%"}, "mean bond length": {"bar": "missed, with an error in a change of 2.7% among films, against a bar of 2% and 22% for predicting no change", "least_change_taken_as_resolved": "4%"}, "mean coordination number": {"bar": "missed, with an error in a change of 13% (15% among films), against a bar of 10% and 69% for predicting no change", "least_change_taken_as_resolved": "17%"}}}, "atoms_in_the_cell": {"Hf": 30, "N": 20, "O": 42, "Si": 6}, "density_g_per_cm3": 8.828, "youngs_modulus_gpa": 129.395, "mean_coordination": 5.75, "mean_bond_length_angstrom": 2.078, "formation_energy_ev_per_atom": -2.906, "static_dielectric_constant": 19.86, "refractive_index": 2.243, "tauc_gap_ev": 3.797, "bulk_modulus_gpa": 101.386, "shear_modulus_gpa": 50.259, "electronic_dielectric_constant": 4.804, "hse06_gap_between_levels_at_gamma_ev": 3.848, "failures": [], "structure_from_the_learned_potential": {"cubic_cell_side_angstrom": 10.705, "positions_angstrom": {"Hf": [[0.205, 9.203, 5.345], [0.113, 7.067, 2.238], [8.073, 0.786, 6.229], [0.684, 7.791, 8.237], [7.531, 10.438, 10.449], [2.122, 2.393, 9.569], [10.635, 3.663, 7.639], [3.002, 10.315, 3.631], [8.81, 6.372, 9.877], [2.707, 2.378, 1.885], [5.814, 8.012, 2.0], [7.428, 4.927, 7.337], [0.444, 1.954, 5.169], [8.078, 3.459, 4.272], [5.281, 1.796, 4.535], [5.446, 9.308, 5.298], [3.8, 10.269, 10.164], [8.232, 9.694, 3.522], [5.598, 2.515, 9.733], [5.562, 7.165, 9.712], [10.654, 4.003, 1.893], [3.322, 0.927, 7.138], [9.895, 6.123, 5.324], [10.473, 0.515, 8.524], [0.358, 10.394, 1.033], [7.249, 5.066, 1.632], [4.649, 4.766, 4.14], [2.084, 5.781, 10.086], [3.154, 4.085, 7.146], [7.703, 8.565, 7.599]], "N": [[6.893, 6.801, 0.517], [9.079, 9.933, 5.42], [4.237, 5.688, 7.85], [7.124, 6.441, 8.581], [1.592, 4.296, 8.678], [3.99, 2.572, 8.347], [1.283, 3.051, 3.394], [3.64, 10.126, 8.278], [0.127, 5.379, 3.61], [0.88, 7.185, 6.19], [7.173, 3.252, 8.559], [1.452, 1.732, 7.591], [0.994, 3.971, 5.897], [6.801, 8.143, 3.985], [2.733, 5.616, 4.576], [5.901, 5.788, 5.572], [4.101, 0.167, 5.322], [5.816, 3.966, 0.52], [8.25, 7.027, 6.105], [4.073, 3.201, 5.42]], "O": [[5.696, 8.018, 7.025], [0.19, 6.458, 9.739], [9.807, 1.804, 6.84], [0.47, 9.642, 7.389], [8.956, 4.326, 5.9], [8.73, 3.626, 2.341], [9.589, 10.486, 10.354], [7.955, 5.612, 3.824], [9.326, 1.897, 4.394], [1.31, 0.157, 4.876], [1.203, 5.534, 1.243], [9.87, 2.49, 9.277], [6.742, 0.2, 4.237], [9.28, 6.311, 1.351], [6.956, 2.431, 5.688], [4.459, 9.046, 3.24], [4.096, 1.318, 2.939], [9.914, 7.899, 3.925], [6.182, 3.447, 3.457], [5.65, 0.504, 10.062], [4.061, 6.136, 0.248], [7.21, 9.561, 1.57], [1.927, 0.401, 2.113], [3.766, 7.657, 5.765], [1.365, 0.348, 9.951], [0.88, 8.533, 1.134], [9.369, 8.05, 8.691], [0.928, 2.624, 0.747], [6.594, 10.181, 6.685], [2.391, 7.558, 9.155], [9.349, 5.134, 8.178], [6.762, 8.901, 9.384], [1.903, 8.392, 4.099], [4.708, 8.673, 0.354], [8.481, 10.662, 8.143], [3.092, 3.903, 0.086], [8.63, 4.368, 10.639], [5.558, 6.01, 2.621], [3.747, 4.15, 2.359], [7.693, 1.807, 10.654], [9.776, 10.393, 2.516], [3.514, 1.499, 0.173]], "Si": [[2.32, 7.162, 5.136], [7.183, 6.715, 4.805], [4.852, 6.667, 6.663], [8.367, 2.992, 9.76], [4.348, 4.653, 0.891], [1.425, 4.511, 4.33]]}}, "structure_relaxed_by_dft": {"cubic_cell_side_angstrom": 10.679, "positions_angstrom": {"Hf": [[0.184, 9.181, 5.313], [0.165, 7.083, 2.265], [8.039, 0.797, 6.232], [0.663, 7.763, 8.215], [7.485, 10.411, 10.399], [2.103, 2.409, 9.532], [10.566, 3.651, 7.616], [2.994, 10.301, 3.601], [8.8, 6.352, 9.872], [2.689, 2.392, 1.865], [5.813, 8.016, 1.999], [7.4, 4.918, 7.304], [0.441, 1.94, 5.157], [8.065, 3.423, 4.265], [5.27, 1.786, 4.486], [5.425, 9.287, 5.285], [3.735, 10.242, 10.143], [8.221, 9.661, 3.532], [5.547, 2.495, 9.715], [5.58, 7.146, 9.707], [10.593, 4.083, 1.802], [3.312, 0.952, 7.085], [9.876, 6.085, 5.305], [10.434, 0.498, 8.523], [0.368, 10.338, 1.032], [7.235, 5.045, 1.657], [4.64, 4.762, 4.116], [2.097, 5.792, 10.054], [3.118, 4.114, 7.111], [7.696, 8.56, 7.554]], "N": [[6.941, 6.801, 0.54], [9.007, 9.838, 5.485], [4.183, 5.715, 7.847], [7.106, 6.404, 8.578], [1.577, 4.296, 8.643], [3.958, 2.589, 8.306], [1.267, 3.023, 3.377], [3.637, 10.138, 8.245], [0.137, 5.364, 3.589], [0.887, 7.177, 6.158], [7.158, 3.237, 8.539], [1.422, 1.712, 7.574], [0.998, 3.959, 5.886], [6.797, 8.131, 3.994], [2.728, 5.589, 4.563], [5.866, 5.779, 5.575], [4.1, 0.175, 5.274], [5.81, 3.976, 0.511], [8.221, 6.963, 6.124], [4.054, 3.187, 5.392]], "O": [[5.697, 8.005, 6.984], [0.198, 6.42, 9.715], [9.782, 1.782, 6.83], [0.44, 9.611, 7.362], [8.961, 4.269, 5.891], [8.718, 3.607, 2.351], [9.553, 10.477, 10.375], [7.941, 5.581, 3.851], [9.278, 1.824, 4.404], [1.328, 0.154, 4.873], [1.276, 5.569, 1.259], [9.84, 2.469, 9.258], [6.752, 0.215, 4.238], [9.341, 6.208, 1.374], [6.914, 2.439, 5.681], [4.443, 9.018, 3.234], [4.083, 1.318, 2.905], [9.855, 7.835, 3.942], [6.172, 3.451, 3.429], [5.61, 0.493, 10.056], [4.066, 6.156, 0.269], [7.239, 9.546, 1.582], [1.95, 0.398, 2.051], [3.749, 7.664, 5.724], [1.376, 0.326, 9.935], [0.92, 8.489, 1.068], [9.332, 8.046, 8.704], [0.923, 2.676, 0.72], [6.545, 10.181, 6.692], [2.373, 7.597, 9.136], [9.322, 5.144, 8.145], [6.736, 8.876, 9.337], [1.864, 8.336, 4.019], [4.714, 8.674, 0.36], [8.433, 10.657, 8.162], [3.094, 3.924, 0.048], [8.642, 4.34, 10.628], [5.566, 6.02, 2.637], [3.738, 4.154, 2.341], [7.65, 1.798, 10.648], [9.905, 10.227, 2.64], [3.514, 1.532, 0.143]], "Si": [[2.302, 7.139, 5.095], [7.159, 6.698, 4.816], [4.815, 6.672, 6.65], [8.335, 2.968, 9.75], [4.337, 4.655, 0.874], [1.421, 4.474, 4.31]]}}, "run_times": ["melt and quench on the learned potential PET-MAD-S 1.6 (with VASP's single points, to correct its pressure), 6 runs (98 to 103 atoms): 6,963 to 7,642 s each on 4 vCPUs (AMD EPYC).", "r²SCAN+rVV10 relaxation in VASP, 6 runs (98 to 103 atoms): 428 to 1,447 s each on 16 vCPUs (AMD EPYC).", "r²SCAN response to a field in VASP, 4 runs (98 to 103 atoms): 1,510 to 2,138 s each on 16 vCPUs (AMD EPYC).", "r²SCAN+rVV10 force constants in VASP, 4 runs (98 to 103 atoms): 530 to 796 s each on 16 vCPUs (AMD EPYC).", "r²SCAN+rVV10 elastic constants in VASP, 5 runs (98 to 103 atoms): 867 to 1,085 s each on 16 vCPUs (AMD EPYC).", "HSE06 levels in VASP, 4 runs (98 to 103 atoms): 226 to 596 s each on 16 vCPUs (AMD EPYC).", "r²SCAN optical spectrum in VASP, 4 runs (98 to 103 atoms): 541 to 882 s each on 16 vCPUs (AMD EPYC).", "r²SCAN+rVV10 elastic constants in VASP, with no result: 1,143 s on 16 vCPUs (AMD EPYC)."]}